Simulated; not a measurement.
{"material": "amorphous Si₈₇Al₁₃ oxynitride with 61% N", "family": "silicate glasses and oxynitrides", "design": {"base": "Si", "second": "Al", "second_percent": 13, "third": null, "third_percent": 0, "fourth": null, "fourth_percent": 0, "nitrogen": 61}, "nominal_atomic_percent": {"Al": 5.24, "N": 36.43, "O": 23.29, "Si": 35.04}, "method": "The learned potential PET-MAD-S 1.6 cooled 6 melts of about 103 atoms (starting temperature 3700 to 4200 K) at 82 to 92 K/ps, with its pressure corrected to DFT's, to 45% of their starting temperature, and then to 300 K in a few ps. r²SCAN+rVV10 then relaxed each glass's atoms and volume at 0 K. Springs kept the hot anions from pairing. So fast a quench leaves more disorder than a real glass has, and the composition may really crystallise or unmix. VASP then calculated the cells in r²SCAN+rVV10 at one k-point, without spin. A cell counts as relaxed if no force is over 0.15 eV/Å. A learned potential proposes how the ions follow a strain or a field, and directions in which it slides are pinned. That can leave one cell's modulus a fifth too high. The moduli are Voigt's averages, an upper bound. Neighbours are counted within 1.32 times the cation's usual distance to its three nearest anions, and their means are over the cations. The mean bond length averages each kind of bond's median. The formation energy is from the elements' crystals and molecules, whose runs had their own cutoff and k-meshes, with no correction. The electrons' responses are plain r²SCAN's. The spectrum is of independent electrons on a finer mesh, with the empty bands raised by HSE06's shift. Tauc's line is fitted where α is 30,000 to 200,000 per cm, and no gap is given where it ends well below the cells' lowest transitions. The index is at 633 nm, from ε∞ in a finite field, with that spectrum's dispersion.", "check_against_measurements": {"summary": "Against measurements on dense films and bulk glasses of oxides and oxynitrides, this method's mean error, and its root-mean-square error in a change, were: density 1% low and 5% (45 cases); Young's modulus 18% low and 21% (29 cases); index 1% high and 3% (34 cases); dielectric constant κ 3% low and 37% (76 cases); Tauc gap 13% low and 23% (31 cases, and 1 with no value). Over amorphous materials of all sorts, they were 1% high and 2% for 50 bond lengths, and 1% high and 13% for 53 coordination numbers. No formation energy or thermal conductivity was compared.", "properties": {"density": {"bar": "met", "least_change_taken_as_resolved": "12%"}, "Young's modulus": {"bar": "missed, with an error in a change of 21% (23% among films), against a bar of 11% and 64% for predicting no change", "least_change_taken_as_resolved": "26%"}, "refractive index": {"bar": "missed, with an error in a change of 4.1% among films, against a bar of 3.5% and 19% for predicting no change", "least_change_taken_as_resolved": "7%"}, "dielectric constant κ": {"bar": "missed, with an error in a change of 37% (45% among films), against a bar of 15% and 90% for predicting no change", "least_change_taken_as_resolved": "45%"}, "Tauc gap": {"bar": "missed, with an error in a change of 23%, against a bar of 9% and 39% for predicting no change", "least_change_taken_as_resolved": "26%"}, "mean bond length": {"bar": "missed, with an error in a change of 2.7% among films, against a bar of 2% and 22% for predicting no change", "least_change_taken_as_resolved": "4%"}, "mean coordination number": {"bar": "missed, with an error in a change of 13% (15% among films), against a bar of 10% and 69% for predicting no change", "least_change_taken_as_resolved": "17%"}}}, "density_g_per_cm3": {"mean": 2.901, "standard_error": 0.019, "cells": 6}, "youngs_modulus_gpa": {"mean": 192.071, "standard_error": 5.322, "cells": 6}, "refractive_index": {"mean": 1.857, "standard_error": 0.004, "cells": 4}, "static_dielectric_constant": {"mean": 7.338, "standard_error": 0.069, "cells": 4}, "tauc_gap_ev": {"mean": 5.072, "standard_error": 0.1, "cells": 4}, "mean_coordination": {"mean": 4.04, "standard_error": 0.012, "cells": 6}, "mean_bond_length_angstrom": {"mean": 1.722, "standard_error": 0.002, "cells": 6}, "formation_energy_ev_per_atom": {"mean": -1.757, "standard_error": 0.011, "cells": 6}, "reuss_lower_bound_on_youngs_modulus_gpa": 184.117, "neighbours": {"Al": {"N": {"number": 2.781, "median_distance_angstrom": 1.881}, "O": {"number": 1.406, "median_distance_angstrom": 1.812}}, "N": {"Al": {"number": 0.397, "median_distance_angstrom": 1.881}, "Si": {"number": 2.656, "median_distance_angstrom": 1.729}}, "O": {"Al": {"number": 0.312, "median_distance_angstrom": 1.812}, "Si": {"number": 1.896, "median_distance_angstrom": 1.641}}, "Si": {"N": {"number": 2.755, "median_distance_angstrom": 1.729}, "O": {"number": 1.264, "median_distance_angstrom": 1.641}}}, "spectrum": {"note": "Near and below the gap it includes the defect states that so fast a quench leaves.", "photon_energy_ev": [4.1, 4.6, 5.1, 5.6, 6.1, 6.6, 7.1, 7.6, 8.1], "epsilon_2": [0.004, 0.023, 0.054, 0.168, 0.332, 0.645, 1.076, 1.616, 2.194]}, "notes_on_the_results": {"remarks": ["HSE06's highest filled and lowest empty levels at Γ, which may be a defect's, lie 4.61, 4.65, 4.21, 3.26 eV apart in the cells. It puts the six levels on each side of the gap 0.94 eV further apart, on average, than r²SCAN does.", "Tauc's line is fitted to the cells' mean r²SCAN spectrum of independent electrons, raised by that much, where α is 30,000 to 200,000 cm⁻¹. α first reaches 10,000 cm⁻¹ at 5.25 eV and 100,000 cm⁻¹ at 6.65 eV.", "The cells' own indices are 1.859, 1.866, 1.846, 1.857, and those cells' mean density is 2.913 g/cm³."]}, "run_times": ["melt and quench on the learned potential PET-MAD-S 1.6 (with VASP's single points, to correct its pressure), 6 runs (102 to 104 atoms): 5,187 to 6,943 s each on 4 vCPUs (AMD EPYC).", "r²SCAN+rVV10 relaxation in VASP, 6 runs (102 to 104 atoms): 183 to 395 s each on 16 vCPUs (AMD EPYC, Intel Xeon).", "r²SCAN response to a field in VASP, 4 runs (102 to 104 atoms): 465 to 805 s each on 16 vCPUs (AMD EPYC, Intel Xeon).", "r²SCAN+rVV10 force constants in VASP, 4 runs (102 to 104 atoms): 403 to 476 s each on 16 vCPUs (AMD EPYC, Intel Xeon).", "r²SCAN+rVV10 elastic constants in VASP, 6 runs (102 to 104 atoms): 432 to 779 s each on 16 vCPUs (AMD EPYC, Intel Xeon).", "HSE06 levels in VASP, 4 runs (102 to 104 atoms): 82 to 125 s each on 16 vCPUs (AMD EPYC, Intel Xeon).", "r²SCAN optical spectrum in VASP, 4 runs (102 to 104 atoms): 341 to 553 s each on 16 vCPUs (AMD EPYC, Intel Xeon)."]}